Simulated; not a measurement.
{"formula": "PmOI", "space_group": "P4/nmm", "property": "electric field gradients and quadrupole couplings", "method": {"name": "r²SCAN+rVV10", "program": "our DFT code", "known_error": "In our tests on 74 crystals, 83 quadrupole couplings of various elements lay typically 10% from the measured ones, and within 25% four times in five, though small ones can be far off."}, "notes": ["The gradients are for atoms at rest. Vzz is the tensor's principal value of largest size. A coupling is the size of eQVzz/h, for the isotope's tabulated quadrupole moment Q (Stone, IAEA, INDC(NDS)-0833, 2021).", "Spin–orbit coupling is left out, which can move the gradients at and beside I. In our tests it moved some heavy elements' by next to nothing, and Bi's in Bi₂Se₃ by over half.", "Any hyperfine field from the 4f moments of Pm is left out.", "The remaining notes are on the crystal's structure and ground state.", "Pm is calculated as trivalent, with its 4f electrons held in the core, so their moment and levels are left out. Its PAW file is pslibrary's, regenerated with an added f projector that was set by agreement with VASP.", "The gap in r²SCAN+rVV10 is usually too narrow, but the 4f levels that are left out, above all Pr's and Tb's, can really lie inside a wide gap, and make the real one narrower still.", "With spin–orbit coupling a gap in r²SCAN+rVV10 is usually too narrow, so it needn't be nearer the real one than the gap without.", "The ground state's values with spin–orbit coupling are our DFT code's without it, plus the changes that VASP finds in r²SCAN, since our DFT code can't add it with our PAW files that hold 4f electrons in the core."], "caution": "The crystal's structure or ground state is in some doubt; see the notes after the results.", "structure": {"origin_choice": 2, "cell": {"a": 4.034, "c": 9.208}, "sites": [["Pm", "2c", 0.25, 0.25, 0.1249], ["O", "2a", 0.75, 0.25, 0], ["I", "2c", 0.25, 0.25, 0.6712]], "relaxed_in": "r²SCAN+rVV10", "starting_structure": "a calculated one from the Alexandria database"}, "values": {"sites": {"Pm": {"Vzz_1e21_V_per_m2": null}, "O": {"Vzz_1e21_V_per_m2": 0.58, "asymmetry": 0.0, "isotope": "17O", "quadrupole_coupling_size_MHz": 0.36, "highest_NQR_line_MHz": 0.108}, "I": {"Vzz_1e21_V_per_m2": -5.5, "asymmetry": 0.0, "Vzz_axis": "along c", "isotope": "127I", "quadrupole_coupling_size_MHz": 91.5, "highest_NQR_line_MHz": 27.4}}}, "ground_state": {"method": "r²SCAN+rVV10", "program": "our DFT code", "energy_above_hull_meV_per_atom": 0, "magnetic_order_without_4f_moments": "none"}, "notes_on_the_results": {"notes": ["In 10²¹ V/m², Vzz comes out as +12.8 (asymmetry 0.00) at Pm. That isn't given as a value, since the 4f electrons are frozen as a round shell, which leaves out their own gradient.", "By Löwdin's projections, I's p orbital along the axis of Vzz holds 1.82 electrons, and the two across it 1.78 each on average. These counts move charge from anions to cations, so they compare only between sites with like neighbours, and to about 0.03 electron. In our tests an imbalance of under 0.2 electron followed the gradient poorly.", "The remaining notes are on the crystal's structure and ground state.", "The ground state's band edges weren't searched for again with spin–orbit coupling, so its gap with that may be too wide."]}, "run_times": {"this_property": ["Our DFT code, r²SCAN+rVV10 single point with electric field gradients (6 atoms, 256 k-points): 6 s on 4 vCPUs (AMD EPYC).", "Our DFT code, r²SCAN+rVV10 single point (6 atoms, 256 k-points): 7 s on 4 vCPUs (AMD EPYC).", "Together these used 52 vCPU-seconds."]}}